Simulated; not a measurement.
{"formula": "TlSeO4", "space_group": "R32", "property": "band gap", "method": {"name": "HSE06, without phonons or spin–orbit coupling, but for the values that name the coupling", "program": "dft", "known_error": "In our tests on 150 semiconductors to which it gave 1 to 4 eV, HSE06 missed the measured gap by 0.3 eV on average, and was up to about 1 eV too narrow in ionic ones."}, "notes": ["The change that spin–orbit coupling makes to the gap is from HSE06 made self-consistent with it.", "Coordinates of k are in the reciprocal axes of the conventional cell."], "caution": "The crystal's structure or ground state is in some doubt; see the notes after the results.", "structure": {"cell": {"a": 5.048, "c": 26.439}, "sites": [["Tl", "3a", 0, 0, 0], ["Tl", "3b", 0, 0, 0.5], ["Se", "6c", 0, 0, 0.2424], ["O", "6c", 0, 0, 0.3037], ["O", "18f", 0.0036, 0.6917, 0.2214]], "relaxed_in": "r²SCAN", "starting_structure": "a calculated one, made by putting other elements into a structure from the Materials Project or the Crystallography Open Database and relaxing it with the learned potential PET-OMat"}, "values": {"band_gap_eV": 2.93, "gap_type": "indirect", "valence_top_at": "zone-boundary point k = (0.5, 0, 0.5)", "conduction_bottom_at": "zone-boundary point k = (0, 0, 1.5)", "least_direct_gap_eV": 3.78, "least_direct_gap_at": "zone-boundary point k = (0, 0, 1.5)", "band_gap_with_spin_orbit_eV": 2.94, "least_direct_gap_with_spin_orbit_eV": 3.78}, "ground_state": {"method": "r²SCAN", "program": "dft", "energy_above_hull_meV_per_atom": 20, "band_gap_eV": 2.12, "band_gap_with_spin_orbit_eV": 2.13, "magnetic_order": "none"}, "notes_on_the_results": {"notes": ["The remaining notes are on the crystal's structure and ground state.", "The crystal lies 20 meV per atom above another structure of this formula, one built by analogy with a form of KTlSe₂O₈, in space group R-3."]}, "run_times": {"this_property": ["HSE06 single point with band energies, 2 runs (12 atoms): 11 s (25 k-points, bands at 2 k-points) and 33 s (49 k-points, bands at 3 k-points) on 16 vCPUs.", "HSE06+SOC single point with band energies (12 atoms, 25 k-points, bands at 2 k-points): 2.1 min on 16 vCPUs (Intel Xeon).", "Together these used 45 vCPU-minutes."]}}